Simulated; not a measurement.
{"formula": "ScHf3Ir2", "space_group": "Pmc2_1", "property": "Mössbauer parameters", "of": {"nucleus": "193Ir"}, "method": {"name": "r²SCAN", "program": "dft", "known_error": "These runs use's own PAW data, which differ from the ground state's."}, "notes": ["Spin–orbit coupling is left out, which can move the gradients at and beside Hf and Ir. In our tests it moved some heavy elements' by next to nothing, and Bi's in Bi₂Se₃ by over half."], "values": {"sites": {"Ir1": {"isomer_shift_mm_per_s": 2.34, "quadrupole_splitting_mm_per_s": 3.85, "Vzz_1e21_V_per_m2": 24.8, "asymmetry": 0.23, "Vzz_axis": "at 18° to its shortest bond (to Hf)"}, "Ir2": {"isomer_shift_mm_per_s": 2.58, "quadrupole_splitting_mm_per_s": 3.94, "Vzz_1e21_V_per_m2": 25.4, "asymmetry": 0.19, "Vzz_axis": "at 13° to its shortest bond (to Hf)"}}, "mean_isomer_shift_mm_per_s": 2.46}, "structure": {"cell": {"a": 4.5, "b": 8.074, "c": 6.591}, "sites": [["Sc", "2a", 0, 0.0744, 0], ["Hf", "2a", 0, 0.3283, 0.3639], ["Hf", "2b", 0.5, 0.1684, 0.6601], ["Hf", "2b", 0.5, 0.4251, 0.0195], ["Ir", "2a", 0, 0.3421, 0.7654], ["Ir", "2b", 0.5, 0.1648, 0.2607]], "relaxed_in": "r²SCAN", "starting_structure": "a calculated one from the Alexandria database"}, "ground_state": {"method": "r²SCAN", "program": "dft", "energy_above_hull_meV_per_atom": 0, "magnetic_order": "none"}, "notes_on_the_results": {"notes": ["The parameters are for atoms at rest. Velocities are for the γ ray of 73 keV. The splitting has the sign of eQVzz, for the ground level's tabulated quadrupole moment Q of +751 mb (Stone, IAEA, INDC(NDS)-0833, 2021). A site's number counts its element's sites in the structure's order.", "By Löwdin's projections in the DFT code, Ir1's d orbitals hold 7.97 electrons, and dxy + dx²−y² − (dxz + dyz)/2 − dz² is −0.05, with z along the axis of Vzz; Ir2's d orbitals hold 7.98 electrons, and dxy + dx²−y² − (dxz + dyz)/2 − dz² is 0.00, with z along the axis of Vzz. These counts move charge from anions to cations, so they compare only between sites with like neighbours, and to about 0.03 electron. A positive imbalance makes Vzz more positive, but uneven p orbitals, which aren't counted, often outweigh it.", "The isomer shift is against Ir metal, from the density at the nucleus by a straight line that is fitted to the measured shifts of 7 sites. So few sites make the known error itself unsure, and five of them are complex ions, which we calculated in salts of our own choice."]}, "run_times": {"this_property": ["r²SCAN single point with electric field gradients (12 atoms, 792 k-points): 4.7 min on 4 vCPUs (Intel Xeon).", "r²SCAN single point with electric field gradients on a coarser k-mesh as a check (12 atoms, 360 k-points): 2.7 min on 4 vCPUs (Intel Xeon).", "r²SCAN single point (12 atoms, 360 k-points): 96 s on 4 vCPUs (AMD EPYC).", "Together these used 36 vCPU-minutes."]}}